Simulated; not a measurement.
{"formula": "LaVO4", "space_group": "I4_1/amd", "property": "large polarons", "method": {"name": "r²SCAN, by Fröhlich's model and Feynman's solution of it, from the band masses, the Born charges and the vibrations at Γ", "program": "dft", "known_error": "In our tests on six simple semiconductors and halides, the electrons' coupling lay within 20% of the value that follows from measurements in five (listed by Devreese, arXiv:cond-mat/0004497) and was half of it in CuCl (whose measured phonon we took from memory), and holes, edges of d or f bands and compounds of Pb, Bi or Po weren't tested."}, "notes": ["Masses are in electron masses, at the polar phonons' energy from each band edge, and α is the Fröhlich coupling. The model leaves out short-range forces, which can trap a carrier whatever its α.", "Here k is in the reciprocal vectors of the cell that is given.", "The remaining notes are on the crystal's structure and ground state.", "In our tests on thirteen oxides of pentavalent V, the gap in r²SCAN was from 13% narrower than the measured one to 30% wider, and more often wider."], "values": {"electron_frohlich_coupling": 3.11, "electron_polaron_binding_meV": 188, "electron_polaron_mass_m_e": 2.4, "hole_frohlich_coupling": null, "hole_polaron_binding_meV": null, "hole_polaron_mass_m_e": null, "mean_longitudinal_polar_phonon_meV": 58}, "structure": {"origin_choice": 2, "cell": {"a": 7.468, "c": 6.542}, "sites": [["La", "4a", 0, 0.75, 0.125], ["V", "4b", 0, 0.25, 0.375], ["O", "16h", 0, 0.0731, 0.2087]], "relaxed_in": "r²SCAN", "starting_structure": "a calculated one from the Materials Project"}, "ground_state": {"method": "r²SCAN", "program": "dft", "energy_above_hull_meV_per_atom": 0, "magnetic_order": "none"}, "notes_on_the_results": {"notes": ["ε∞ is 3.91 and ε₀ is 12.0, and 1/ε∞ − 1/ε₀, as a mean over directions, is 0.172. The longitudinal polar modes that screen most lie between 28 and 115 meV. One mean stands for them only roughly.", "Electrons, at Γ: the conductivity mass is 1.3, and α uses ⟨√m⟩² = 1.3. Summed over the polar modes, α is 3.11, and with a mean phonon of 58 meV the length √(ħ/2mω) is 7.2 Å. The polaron is bound by 188 meV, and its mass is 2.4.", "Holes, at the zone-boundary point k = (0.5, 0, 0.5): the conductivity mass is 1.7, and α uses ⟨√m⟩² = 2.4. Summed over the polar modes, α is 4.27, and with a mean phonon of 58 meV the length √(ħ/2mω) is 5.2 Å. The polaron is bound by 264 meV, and its mass is 15. With the band's anisotropy, the coupling is taken to add to the polaron's mass as α = 6.38 would in a round band. By direction and band, the masses run from about 0.80 to 18 or more, so one mass stands for them only roughly. The polaron's mass is unsure, since at so strong a coupling it rises steeply with any error in α, and the carrier may trap itself. None of these numbers for the holes counts as a value, since in r²SCAN another valley, or a flat stretch of the band, lies within 0.05 eV of their edge, and the model leaves that out."]}, "run_times": {"this_property": ["r²SCAN DFPT Γ-point phonons, permittivity and Born charges with their ground state (12 atoms, 45 k-points): 58 s on 16 vCPUs (AMD EPYC).", "r²SCAN single point with band energies, 4 runs (12 atoms, 45 k-points): from 4 s to 13 s (both of those: bands at 10 k-points) on 4 vCPUs, summing to 31 s.", "Together these used 18 vCPU-minutes."]}}